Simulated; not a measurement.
{"formula": "Ag2GaSn", "space_group": "P2_1/m", "property": "optical response and colour of a metal", "method": {"name": "r²SCAN", "program": "dft", "known_error": "In our tests on 21 metals, its reflectance near 633 nm missed the measured one by 4 percentage points in the median, but by 19 to 28 in copper, TiN and AuAl₂, and in an earlier test by 38 in VN."}, "notes": ["The spectrum is that of independent particles, without local fields or spin–orbit coupling. The free electrons' damping isn't calculated, but taken as 0.1 eV. The transitions between bands are smeared by 0.1 eV, and their lifetimes, which would smooth peaks and dips, are left out.", "A reflectance is a flat surface's at normal incidence, and the colour is that of its mirror reflection in daylight. They and ε are means over polarisations. The film is free-standing and has that mean ε, and the sunlight is AM1.5G. The sphere is far smaller than the wavelength, and a value for a range is a mean over photon energy.", "r²SCAN puts the filled d bands of Ag too high, so any transitions from them begin too low, in a true metal by some tenths of an eV.", "The lowest plasmon is taken as the first energy at which ε₁ rises through zero with an ε₂ under 2, or under 5 if that zero is sharp. The strongest peak of energy loss can lie far higher. Over 8 eV ε₁ often grazes zero, so the plasmon can be many eV wide, and another zero could have counted. Its energy hasn't been tested against measurement.", "The remaining notes are on the crystal's structure and ground state.", "r²SCAN puts grey tin, the reference for Sn, about 0.1 eV per atom too far below white tin, the metal (against the real difference in Mehl et al., arXiv:2010.07168). So a metal's formation energy can be about 0.1 eV too high for each Sn atom, as our fit to measured intermetallics also finds, with a wide scatter. That changes its energy above the hull only where elemental Sn is a competing phase."], "values": {"unscreened_plasma_energy_of_free_electrons_eV": 6.58, "least_unscreened_plasma_energy_over_polarisations_eV": 5.96, "polarisation_of_plasmon_and_onset": "in the direction in which the crystal conducts best", "lowest_plasmon_eV": 11.63, "interband_onset_eV": null, "reflectance_percent": {"450 nm": 71, "550 nm": 74, "633 nm": 76, "650 nm": 76}, "permittivity_at_633_nm": {"ε1": -20, "ε2": 21}, "interband_ε2": {"0.5 eV": 91, "0.75 eV": 65, "1 eV": 52, "1.25 eV": 44, "1.5 eV": 30, "2 eV": 19, "3 eV": 9.6, "5 eV": 3.6}, "plasmonic_quality_−ε1/ε2_at_633_nm": 0.97, "colour_CIELAB": {"L*": 89, "a*": 1, "b*": 2, "C*": 2}, "sunlight_absorbed_by_an_opaque_piece_percent": 22, "daylight_through_a_10_nm_film_percent": 19, "width_of_hyperbolic_range_eV": 0.0, "absorption_of_a_small_sphere_in_water_um2_per_um3": {"400 to 700 nm": 12, "700 to 1350 nm": 2.4}, "mean_interband_ε2_from_800_to_2500_nm": 53}, "structure": {"cell": {"a": 4.516, "b": 5.581, "c": 6.682, "beta": 105.65}, "sites": [["Ag", "4f", 0.221, 0.0012, 0.2156], ["Ga", "2e", 0.6681, 0.25, 0.1114], ["Sn", "2e", 0.2028, 0.25, 0.6018]], "relaxed_in": "r²SCAN", "starting_structure": "a calculated one from the Alexandria database"}, "ground_state": {"method": "r²SCAN", "program": "dft", "energy_above_hull_meV_per_atom": 95, "magnetic_order": "none"}, "notes_on_the_results": {"notes": ["The free electrons' plasma energy is 6.58 eV (7.0 along b, 6.7 at 23° from a and 6.0 at 38° from c). The plasmon is given for light polarised in the direction in which the crystal conducts best. With the transitions between bands, the lowest plasmon lies at 11.63 eV, where that polarisation's ε₁ rises through zero and ε₂, with the free electrons' part, is 1.0.", "For light polarised in the direction in which the crystal conducts best, the ε₂ of the transitions between bands is already over 1 at 0.3 eV, the lowest energy that is looked at, so no onset is given. A clear window, in which it stays under 1 just above the plasmon, is looked for only where the plasmon lies under 5 eV.", "At 633 nm, depending on the polarisation, the reflectance runs from 73 to 78%, a contrast of 5 points.", "The absorption of a small sphere of it in water has no strong, clear peak between 0.5 and 5 eV, but rises to 152 μm² per μm³ by 5 eV. The sphere's plasmon needs ε₁ near −3.5 and a small ε₂."]}, "run_times": {"this_property": ["r²SCAN single point with independent-particle optics (8 atoms, 350 k-points, 175-point k-mesh for the optics, 114 bands, k·p interpolation between the k-points): 2.2 min on 4 vCPUs (AMD EPYC)."]}}